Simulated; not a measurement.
{"formula": "LaGaAl", "space_group": "P-6m2", "property": "orbital make-up of the electronic states", "method": {"name": "r²SCAN, with Löwdin's projections of the states", "program": "our DFT code", "known_error": "In our tests on 61 crystals, our DFT code and VASP agreed within 0.05 eV on a centre and 1 point on a share nine times in ten, but another choice of orbitals often changes a share by 10 to 60% of itself, and typically moves a centre by 0.1 eV, or by 0.3 for an early metal's d and 0.7 for a metal's p."}, "notes": ["Our DFT code projects the states on free atoms' orbitals, made orthogonal by Löwdin's method, and our own script averages over energy, so counts and shares are approximate.", "A shell's centre is the mean energy of the middle 80% of its filled states, over all its element's atoms, and its marks are the means around their 10% and 90% points. Its count includes its share of the bonds, so a formally empty shell has one too.", "Energies are from the Fermi level, and states are counted down to −12 eV, or −17 for La 5d, Ga 4s, Ga 4p and Al 3p. A shell may have gaps between its marks, so its centre is a mean and needn't be a level. Weight in a distant band can pull a mark far out, and the centre too.", "Densities of states are of both spins, and are converged to about 5%, except beside narrow peaks and in dips. Those at the Fermi level are averaged over about 0.1 eV, so beside a steep edge they take in its tail.", "The rest of the states lies in shells that aren't named, such as most elements' outer s, or in no orbital, as between the atoms. Most metals' empty p shells aren't projected on, so their neighbours' counts and shares take in part of that weight.", "The d shell of La is wide enough to take in part of the neighbours' states, so its weight in the filled states and at the Fermi level can be too high.", "The f shell of La is empty in the free atom, so its count is mixed in from other states, and its weight in the filled states and at the Fermi level depends much on the projection."], "structure": {"cell": {"a": 4.358, "c": 4.505}, "sites": [["La", "1a", 0, 0, 0], ["Ga", "1d", "1/3", "2/3", 0.5], ["Al", "1f", "2/3", "1/3", 0.5]], "relaxed_in": "r²SCAN", "starting_structure": "a calculated one from the Alexandria database"}, "values": {"filled_shells": {"La 5d": {"electrons_per_atom": 2.0, "centre_eV": -1.57, "lower_mark_eV": -5.9, "upper_mark_eV": -0.2}, "La 4f": {"electrons_per_atom": 0.1, "centre_eV": -1.38, "lower_mark_eV": -4.4, "upper_mark_eV": -0.2}, "Ga 4s": {"electrons_per_atom": 1.0, "centre_eV": -6.61, "lower_mark_eV": -7.9, "upper_mark_eV": -3.4}, "Ga 4p": {"electrons_per_atom": 2.4, "centre_eV": -2.02, "lower_mark_eV": -5.4, "upper_mark_eV": -0.5}, "Al 3p": {"electrons_per_atom": 2.1, "centre_eV": -2.25, "lower_mark_eV": -6.9, "upper_mark_eV": -0.5}}, "states_at_the_fermi_level_per_eV_per_atom": 0.5, "mean_states_per_eV_per_atom_in_ranges_from_the_fermi_level": {"−1.5 to 0 eV": 0.79, "−0.3 to 0 eV": 0.54, "0 to 0.3 eV": 0.48, "0 to 1.5 eV": 0.38}, "shares_at_the_fermi_level_percent": {"La 5d": 62, "Al 3p": 15, "Ga 4p": 14, "La 4f": 4, "Ga 4s": 1, "the rest": 4}, "states_at_the_fermi_level_per_eV_per_atom_of_its_element": {"La 5d": 0.94, "La 4f": 0.058, "Ga 4s": 0.008, "Ga 4p": 0.22, "Al 3p": 0.23}}, "ground_state": {"method": "r²SCAN", "program": "our DFT code", "energy_above_hull_meV_per_atom": 0, "magnetic_order": "none"}, "notes_on_the_results": {"notes": ["Within 1.5 eV of the Fermi level the density of states, per eV and atom and averaged over about 0.1 eV, is highest (1.36) at −0.75 eV. It stays above half of that from −1.03 to −0.28 eV. Within 1.5 eV of the Fermi level it is lowest (0.10) at +0.95 eV."]}, "run_times": {"this_property": ["Our DFT code, r²SCAN single point with density of states (3 atoms, 800 k-points, 4,335-point k-mesh for the density of states): 21 s on 4 vCPUs (AMD EPYC)."]}}